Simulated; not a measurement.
{"formula": "CsRbCeBr6", "space_group": "P-31c", "property": "spin–orbit splittings at the band edges", "method": {"name": "r²SCAN with spin–orbit coupling", "program": "dft", "known_error": "In our tests on 11 semiconductors with no atom heavier than tellurium, r²SCAN's split-off energies were typically 5% under the measured ones (in Carrier and Wei, arXiv:cond-mat/0403409), while its gaps are usually too narrow, and its spin splittings have had only one test against measurement (Sakano et al., arXiv:1205.3005)."}, "notes": ["The bands, and so the gap, were made self-consistent with spin–orbit coupling, with no atom moved.", "The crystal has an inversion, which with time reversal keeps every level twofold, so no band's spins are split.", "Coordinates of k are in the reciprocal axes of the conventional cell.", "The remaining notes are on the crystal's structure and ground state.", "r²SCAN leaves the 4f electron of trivalent Ce at the Fermi level, which can make an insulator a metal. A partly filled 4f shell has several states in r²SCAN, and a calculation can end in one that is up to 0.1 eV per atom above the lowest.", "The gap of a halide in r²SCAN+rVV10 is typically 25 to 35% too narrow, by our tests."], "caution": "The crystal's structure or ground state is in some doubt; see the notes after the results.", "values": {"r²SCAN_gap_without_the_coupling_eV": 1.45, "r²SCAN_gap_with_the_coupling_eV": 1.36, "valence_top_at": "near k = (0.67, −0.33, 0.33)", "conduction_bottom_at": "Γ", "valence_spin_splitting_meV": 0, "valence_spin_splitting_coefficient_α_eV_Å": 0, "conduction_spin_splitting_meV": 0, "conduction_spin_splitting_coefficient_α_eV_Å": 0}, "structure": {"cell": {"a": 8.441, "c": 12.702}, "sites": [["Cs", "2b", 0, 0, 0], ["Rb", "2c", "1/3", "2/3", 0.25], ["Ce", "2d", "2/3", "1/3", 0.25], ["Br", "12i", 0.057, 0.4018, 0.6247]], "relaxed_in": "r²SCAN+rVV10", "starting_structure": "a calculated one from the Alexandria database"}, "ground_state": {"method": "r²SCAN+rVV10", "program": "dft", "energy_above_hull_meV_per_atom": 76, "magnetic_order": "none"}, "notes_on_the_results": {"notes": ["Without the coupling, neither edge is a threefold level that lies clear of the other bands, so no split-off energy is given.", "The remaining notes are on the crystal's structure and ground state.", "Its Ce comes out tetravalent, with no moment, which is doubtful in a compound without N, O, F or Cl: in our tests Ce was trivalent in all 30 such compounds that had a gap and a measured structure, though most of their formulas ask for that. So the real crystal, if it exists, may have moments on Ce, and then a narrower gap or none, whatever the method's usual error."]}, "run_times": {"this_property": ["r²SCAN single point, 2 runs (18 atoms): 22 s (18 k-points) and 37 s (48 k-points) on 4 vCPUs (Intel Xeon).", "r²SCAN single point with band energies, 2 runs (18 atoms, 18 k-points): 11 s (bands at 27 k-points) and 26 s (bands at 33 k-points) on 16 vCPUs (Intel Xeon).", "r²SCAN+SOC single point with band energies (18 atoms, 18 k-points, with a search for the band edges over many further k-points): 24 s on 16 vCPUs (Intel Xeon).", "Together these used 20 vCPU-minutes."]}}